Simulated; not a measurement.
{"formula": "Pd2NbIn", "space_group": "P4/mmm", "property": "optical response and colour of a metal", "method": {"name": "r²SCAN", "program": "dft", "known_error": "In our tests on 21 metals, its reflectance near 633 nm missed the measured one by 4 percentage points in the median, but by 19 to 28 in copper, TiN and AuAl₂, and in an earlier test by 38 in VN."}, "notes": ["The spectrum is that of independent particles, without local fields or spin–orbit coupling. The free electrons' damping isn't calculated, but taken as 0.1 eV. The transitions between bands are smeared by 0.1 eV, and their lifetimes, which would smooth peaks and dips, are left out.", "A reflectance is a flat surface's at normal incidence, and the colour is that of its mirror reflection in daylight. They and ε are means over polarisations. The film is free-standing and has that mean ε, and the sunlight is AM1.5G. The sphere is far smaller than the wavelength, and a value for a range is a mean over photon energy. The dip is the lowest clear local minimum from 390 to 750 nm, and its place is only rough.", "The lowest plasmon is taken as the first energy at which ε₁ rises through zero with an ε₂ under 2, or under 5 if that zero is sharp. The strongest peak of energy loss can lie far higher. Over 8 eV ε₁ often grazes zero, so the plasmon can be many eV wide, and another zero could have counted. Its energy hasn't been tested against measurement."], "values": {"unscreened_plasma_energy_of_free_electrons_eV": 6.06, "least_unscreened_plasma_energy_over_polarisations_eV": 5.92, "polarisation_of_plasmon_and_onset": "none, as they are those of the mean ε", "lowest_plasmon_eV": 11.68, "interband_onset_eV": null, "reflectance_percent": {"450 nm": 46, "550 nm": 47, "633 nm": 57, "650 nm": 58}, "permittivity_at_633_nm": {"ε1": -5.3, "ε2": 15}, "dip_in_reflectance": {"wavelength_nm": 480, "reflectance_percent": 46}, "interband_ε2": {"0.5 eV": 53, "0.75 eV": 34, "1 eV": 21, "1.25 eV": 19, "1.5 eV": 19, "2 eV": 14, "3 eV": 16, "5 eV": 10}, "plasmonic_quality_−ε1/ε2_at_633_nm": 0.35, "colour_CIELAB": {"L*": 75, "a*": 6, "b*": 3, "C*": 6}, "sunlight_absorbed_by_an_opaque_piece_percent": 38, "daylight_through_a_10_nm_film_percent": 31, "width_of_hyperbolic_range_eV": 0.0, "absorption_of_a_small_sphere_in_water_um2_per_um3": {"400 to 700 nm": 16, "700 to 1350 nm": 5.9}, "mean_interband_ε2_from_800_to_2500_nm": 26}, "structure": {"cell": {"a": 2.952, "c": 7.698}, "sites": [["Pd", "2g", 0, 0, 0.2486], ["Nb", "1c", 0.5, 0.5, 0], ["In", "1d", 0.5, 0.5, 0.5]], "relaxed_in": "r²SCAN", "starting_structure": "a calculated one from the Alexandria database"}, "ground_state": {"method": "r²SCAN", "program": "dft", "energy_above_hull_meV_per_atom": 74, "magnetic_order": "none"}, "notes_on_the_results": {"notes": ["The free electrons' plasma energy is 6.06 eV (6.1 across c and 5.9 along c). The mean ε₁ first rises through zero at 2.25 eV, but with an ε₂ of 13 that is too damped to count as a plasmon. The lowest zero that is sharp, or has little loss, is the plasmon at 11.68 eV.", "Up to 8 eV, the mean ε₂ of the transitions between bands has a local peak of 16 at 3.0 eV. It is already over 1 at 0.3 eV, the lowest energy that is looked at, so no onset is given. A clear window, in which it stays under 1 just above the plasmon, is looked for only where the plasmon lies under 5 eV.", "At 633 nm, depending on the polarisation, it reflects 55% across c and 62% along c, a contrast of 7 points.", "The absorption of a small sphere of it in water has no strong, clear peak between 0.5 and 5 eV, but rises to 52 μm² per μm³ by 5 eV. The sphere's plasmon needs ε₁ near −3.5 and a small ε₂.", "From 3.40 eV to 4.30 eV, ε₁ is negative for one polarisation and positive for another, and that is the widest of several such stretches. But to count as hyperbolic it has to be larger in size than ε₂ in both, and no such range is 0.05 eV wide. Within that stretch it comes nearest at 3.68 eV, where ε is 1.6 + 12i across c and −3.1 + 13i along c."]}, "run_times": {"this_property": ["r²SCAN single point with independent-particle optics (4 atoms, 864 k-points, 432-point k-mesh for the optics, 68 bands, k·p interpolation between the k-points): 24 s on 4 vCPUs (AMD EPYC)."]}}